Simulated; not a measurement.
{"formula": "Cu2MgSbSe4", "space_group": "I-42m", "property": "relaxed structure and formation energy", "method": {"name": "r²SCAN+rVV10", "program": "dft"}, "notes": ["A learned potential took the relaxation's first steps, and DFT finished it. No distortion of lower symmetry was looked for, except any that an order of spins or orbitals brings, so the crystal may be unstable against one.", "The values with spin–orbit coupling rest on a further run, with no atom moved. All the others leave it out.", "The hull is built from a list of measured and predicted phases of these elements, in the same method. Most of those were relaxed by a learned potential and then loosely by DFT, which in a few left the potential's cell as it was.", "In our tests the cohesive energies of 22 transition metals missed by 0.4 eV per atom on average, and a compound carries its elements' errors in proportion.", "The states at the Fermi level are averaged over about 0.1 eV.", "Our list of phases has no other structure of this formula, so none was compared."], "values": {"formation_energy_eV_per_atom": -0.442, "energy_above_hull_meV_per_atom": 98, "cohesive_energy_eV_per_atom": 3.4, "band_gap_eV": 0.0, "states_at_fermi_level_per_eV_per_atom": 0.44, "unenhanced_sommerfeld_coefficient_mJ_per_K2_per_mol_of_atoms": 1.05, "density_g_per_cm3": 5.01, "volume_Å3_per_atom": 24.39, "magnetic_order": "none", "formation_energy_with_spin_orbit_eV_per_atom": -0.439, "band_gap_with_spin_orbit_eV": 0.0, "states_at_fermi_level_with_spin_orbit_per_eV_per_atom": 0.45, "dimensions_of_bonding": 3, "is_polar": false, "nearest_neighbours_Å": {"Cu–Se": 2.41, "Mg–Se": 2.57, "Sb–Se": 2.69}, "neighbours": {"Cu": "4 Se at 2.41 Å [CuSe₄ tetrahedron, angles 106 to 118°]", "Mg": "4 Se at 2.57 Å [MgSe₄ tetrahedron, angles 101 to 114°]", "Sb": "4 Se at 2.69 Å [SbSe₄ tetrahedron, angles 105 to 112°]", "Se": "2 Cu at 2.41 Å, 1 Mg at 2.57 Å and 1 Sb at 2.69 Å"}, "lowest_mixture_of_other_formulas": [{"formula": "Cu3Se2", "space_group": "P-42_1m", "share_of_atoms": 0.312, "formation_energy_eV_per_atom": -0.182, "structure_is_from": "the Materials Project"}, {"formula": "Sb2Se3", "space_group": "Pnma", "share_of_atoms": 0.312, "formation_energy_eV_per_atom": -0.289, "structure_is_from": "the Materials Project"}, {"formula": "MgSe", "space_group": "Fm-3m", "share_of_atoms": 0.25, "formation_energy_eV_per_atom": -1.473, "structure_is_from": "the Materials Project"}, {"formula": "CuSe", "space_group": "P-3m1", "share_of_atoms": 0.125, "formation_energy_eV_per_atom": -0.189, "structure_is_from": "our own calculations"}], "energy_above_that_mixture_meV_per_atom": 98}, "structure": {"cell": {"a": 5.817, "c": 11.533}, "sites": [["Cu", "4d", 0, 0.5, 0.25], ["Mg", "2a", 0, 0, 0], ["Sb", "2b", 0, 0, 0.5], ["Se", "8i", 0.2411, 0.2411, 0.1418]], "relaxed_in": "r²SCAN+rVV10", "before_relaxation": {"source": "a calculated one from the Alexandria database", "space_group": "I-42m", "cell": {"a": 5.91, "c": 11.657}, "sites": [["Cu", "4d", 0, 0.5, 0.25], ["Mg", "2a", 0, 0, 0], ["Sb", "2b", 0, 0, 0.5], ["Se", "8i", 0.2419, 0.2419, 0.1416]]}}, "notes_on_the_results": {"notes": ["Through its 4 Se, Cu shares corners with 4 Cu (Cu–Se–Cu 117°), 4 Mg and 4 Sb. Through its 4 Se, Mg shares corners with 8 Cu and 4 Sb. Through its 4 Se, Sb shares corners with 8 Cu and 4 Mg.", "The formation energy is relative to fcc Cu, hcp Mg, rhombohedral Sb and trigonal Se.", "No lower state came from starting with parallel or opposed spins. The first, coarse run had moments, which died in the relaxation."], "on_the_method": {"known_error": "On compounds with a large volume per atom in our tests, it missed measured formation enthalpies by 0.06 eV per atom and volumes by 1.7% on average. Its competing phases and elements may have used any of our builds. Put on one zero, their energies agreed within 0.13 meV per atom in nine of ten, but about one magnetic run in fifty ended in another state."}}, "run_times": {"relaxation_and_ground_state": ["The learned potential PET-MAD, first guess at the structure, which DFT may not use (8 atoms): 13 s on 4 vCPUs (AMD EPYC).", "r²SCAN+rVV10 single point, 8 runs (8 atoms): from 11 s (6×6×6 k-mesh, light settings) to 25 s (200 k-points, spin-polarised, light settings) on 4 vCPUs (AMD EPYC), summing to 2.5 min.", "r²SCAN+rVV10 single point, 4 runs (16 atoms, spin-polarised, light settings): from 12 s (100 k-points) to 13 s (108 k-points) on 16 vCPUs (AMD EPYC), summing to 50 s.", "r²SCAN+rVV10 relaxation, 2 runs (8 atoms, 200 k-points, spin-polarised, 5 steps): 16 to 21 s each on 16 vCPUs (AMD EPYC).", "r²SCAN+rVV10 single point with band energies (8 atoms, 245 k-points, bands at 105 k-points): 11 s on 16 vCPUs (AMD EPYC).", "r²SCAN+rVV10 single point with density of states (8 atoms, 5×5×5 k-mesh, 10×10×10 k-mesh for the density of states): 13 s on 16 vCPUs (AMD EPYC).", "r²SCAN+rVV10+SOC single point with density of states (8 atoms, 5×5×5 k-mesh, 10×10×10 k-mesh for the density of states): 30 s on 16 vCPUs (AMD EPYC).", "Together these used 48 vCPU-minutes."]}}